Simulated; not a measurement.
{"formula": "Sr4MnTiO8", "space_group": "Cmmm", "property": "magnetic ground state among collinear orders", "method": {"name": "r²SCAN+U (U = 1.7 eV on Mn and 1.4 eV on Ti)", "program": "dft", "known_error": "On oxides and halides with a U in our tests, it told rightly whether a magnet has a net moment or is an antiferromagnet in 158 of 184, missed measured ordered moments by 0.3 μB on average, and gave an order to 10 of 11 that really have none. Its competing phases and elements may have used one too. Put on one zero, their energies agreed within 0.13 meV per atom in nine of ten, but about one magnetic run in fifty ended in another state."}, "notes": ["The moments are spins alone, and a site's is that within a sphere whose radius is about 0.4 of its atom's shortest bond.", "In our tests on oxides, the gap in r²SCAN with a U missed measured ones by 0.5 eV on average, and was about as often too wide as too narrow."], "caution": "Some of these results are doubtful; see the notes after them.", "structure": {"cell": {"a": 5.424, "b": 12.557, "c": 5.423}, "sites": [["Sr", "4i", 0, 0.3544, 0], ["Sr", "4j", 0, 0.1445, 0.5], ["Mn", "2a", 0, 0, 0], ["Ti", "2c", 0.5, 0, 0.5], ["O", "4i", 0, 0.1553, 0], ["O", "4j", 0, 0.342, 0.5], ["O", "8o", 0.2466, 0, 0.2461]], "relaxed_in": "r²SCAN+U (U = 1.7 eV on Mn and 1.4 eV on Ti)", "starting_structure": "a calculated one, made by putting other elements into a structure from the Materials Project or the Crystallography Open Database and relaxing it with the learned potential PET-OMat"}, "values": {"magnetic_order": "antiferromagnetic", "kind_of_order_is_decided_in_this_method": true, "net_moment_μB_per_formula_unit": 0.0, "site_moments_μB": {"Mn": [2.56, -2.56]}, "list_of_orders": [{"order": "the ground state's order (spins opposed in all of the Mn–Mn pairs at 5.42 Å and half at 6.84 Å)", "energy_meV_per_magnetic_atom": -8.7}, {"order": "spins opposed in half of the Mn–Mn pairs at 5.42 Å and half at 6.84 Å", "energy_meV_per_magnetic_atom": -6.0}, {"order": "spins opposed in half of the Mn–Mn pairs at 5.42 Å and none at 6.84 Å", "energy_meV_per_magnetic_atom": -5.9}, {"order": "spins opposed in half of the Mn–Mn pairs at 5.42 Å and all at 6.84 Å", "energy_meV_per_magnetic_atom": -5.8}, {"order": "parallel spins", "energy_meV_per_magnetic_atom": 0}]}, "ground_state": {"method": "r²SCAN+U", "program": "dft", "energy_above_hull_meV_per_atom": 0}, "notes_on_the_results": {"notes": ["By their coarse meshes of k-points, the list's energies can be several meV off.", "Spins are opposed in all of the Mn–Mn pairs at 5.42 Å and in half at 6.84 Å. The spins form alternating (111) layers, 3.7 Å apart.", "This is the lowest state found from seven collinear starts. The list's distances and energies, per Mn, are from rougher runs with fewer k-points, on the structure relaxed from parallel spins. With the full k-points, and relaxed only where that promised a gain, this state lies 8.6 meV per Mn below parallel spins. Relaxing this order promised next to no gain, so its structure is the one to which the parallel start relaxed. The list leaves out further states, from +0.1 up."]}}